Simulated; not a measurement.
{"formula": "CsNi2F6", "space_group": "Fd-3m", "property": "electric field gradients and quadrupole couplings", "method": {"name": "r²SCAN+U (U = 2.4 eV on Ni)", "program": "our DFT code", "known_error": "These runs use our DFT code's usual PAW data, as the ground state did."}, "notes": ["The gradients are for atoms at rest. Vzz is the tensor's principal value of largest size. A coupling is the size of eQVzz/h, for the isotope's tabulated quadrupole moment Q (Stone, IAEA, INDC(NDS)-0833, 2021).", "The gradients are those of the magnetic state, whose order, uneven filling of the orbitals or slight distortion can give a site a gradient or an asymmetry that the structure's symmetry forbids. Where it makes a site's atoms differ, the largest is given. An NQR line leaves out the hyperfine field of that order, which would split it.", "The remaining notes are on the crystal's structure and ground state.", "r²SCAN+U can choose the wrong magnetic order, or give one to a crystal that really has none."], "caution": "Some of these results are doubtful; see the notes after them.", "structure": {"origin_choice": 2, "cell": {"a": 10.156}, "sites": [["Cs", "8a", 0.125, 0.125, 0.125], ["Ni", "16d", 0.5, 0.5, 0.5], ["F", "48f", 0.4319, 0.125, 0.125]], "relaxed_in": "r²SCAN+U (U = 2.4 eV on Ni)", "starting_structure": "a calculated one from the Materials Project"}, "values": {"sites": {"Cs": {"Vzz_1e21_V_per_m2": 0.0}, "Ni": {"Vzz_1e21_V_per_m2": -0.27, "asymmetry": 0.0, "Vzz_axis": "along ⟨111⟩", "isotope": "61Ni", "quadrupole_coupling_size_MHz": 1.05, "highest_NQR_line_MHz": 0.526}, "F": {"Vzz_1e21_V_per_m2": 15.0, "asymmetry": 0.25}}}, "ground_state": {"method": "r²SCAN+U", "program": "our DFT code", "energy_above_hull_meV_per_atom": 0, "magnetic_order": "ferromagnetic"}, "notes_on_the_results": {"notes": ["Among the atoms of Ni, Vzz lies along 4 different directions.", "By Löwdin's projections in our DFT code, Ni's d orbitals hold 8.06 electrons, and dxy + dx²−y² − (dxz + dyz)/2 − dz² is −0.01, with z along the axis of Vzz. These counts move charge from anions to cations, so they compare only between sites with like neighbours, and to about 0.03 electron. A positive imbalance makes Vzz more positive, but uneven p orbitals, which aren't counted, often outweigh it.", "The gradient at Ni is less sure than the known error says. In our repeats of gradients over 0.3 × 10²¹ V/m² that passed our other checks, our DFT code's and VASP's sizes differed by over a quarter at 17 of 48 sites of Ni, against 4% of the sites of most other elements.", "At F, a coarser mesh of k-points may change the gradient by up to a quarter, or by 0.04 × 10²¹ V/m² where it is small.", "The remaining notes are on the crystal's structure and ground state.", "The crystal's relaxation began in space group Imma with 18 atoms in the primitive cell, and ended within 0.03 Å of the higher symmetry of space group Fd-3m.", "The electrons with a U may settle in several states, and this is the lowest that a search found in this cell.", "The crystal comes out as a metal with its U, which suits insulators: a U favours moments, and an order of charges or orbitals that would open a gap can be missed."]}, "run_times": {"this_property": ["Our DFT code, r²SCAN+U single point with electric field gradients (18 atoms, 9×9×9 k-mesh, spin-polarised): 88 s on 16 vCPUs (Intel Xeon).", "Our DFT code, r²SCAN+U single point with electric field gradients on a coarser k-mesh as a check (18 atoms, 7×7×7 k-mesh, spin-polarised): 2.0 min on 4 vCPUs (Intel Xeon).", "Our DFT code, r²SCAN+U single point (18 atoms, 7×7×7 k-mesh, spin-polarised): 48 s on 16 vCPUs (AMD EPYC).", "Together these used 44 vCPU-minutes."]}}